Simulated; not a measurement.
{"formula": "C13H17NOS", "space_group": "P-1", "property": "band gap", "method": {"name": "HSE06, without phonons or spin–orbit coupling, but for the values that name the coupling", "program": "dft", "known_error": ""}, "notes": ["HSE06's band edges were sought on its k-mesh, at points where the ground state's bands lie at or near their edges, and where its own levels pointed to a narrower gap. So a place that symmetry doesn't fix is usually taken from those bands, and is only rough.", "Coordinates of k are in the reciprocal axes of the conventional cell."], "structure": {"cell": {"a": 6.035, "b": 7.478, "c": 13.488, "alpha": 98.7, "beta": 91.42, "gamma": 102.16}, "sites": [["C", "2i", 0.0278, 0.3437, 0.1221], ["C", "2i", 0.0326, 0.7663, 0.9714], ["C", "2i", 0.0606, 0.429, 0.7315], ["C", "2i", 0.0994, 0.5124, 0.3384], ["C", "2i", 0.1215, 0.5567, 0.8309], ["C", "2i", 0.1547, 0.2875, 0.4473], ["C", "2i", 0.1638, 0.0942, 0.3961], ["C", "2i", 0.1974, 0.9441, 0.6831], ["C", "2i", 0.2137, 0.7488, 0.6362], ["C", "2i", 0.2436, 0.7815, 0.0202], ["C", "2i", 0.31, 0.8997, 0.121], ["C", "2i", 0.3326, 0.5708, 0.8796], ["C", "2i", 0.3925, 0.6815, 0.9725], ["H", "2i", 0.0197, 0.7096, 0.2558], ["H", "2i", 0.0733, 0.2769, 0.5183], ["H", "2i", 0.0862, 0.1574, 0.9929], ["H", "2i", 0.1294, 0.9405, 0.7579], ["H", "2i", 0.1776, 0.9729, 0.1458], ["H", "2i", 0.1931, 0.3519, 0.1583], ["H", "2i", 0.2167, 0.4154, 0.6942], ["H", "2i", 0.2466, 0.1014, 0.3245], ["H", "2i", 0.2582, 0.028, 0.4442], ["H", "2i", 0.2912, 0.7517, 0.5636], ["H", "2i", 0.3166, 0.6918, 0.6851], ["H", "2i", 0.3232, 0.3771, 0.4612], ["H", "2i", 0.3394, 0.8157, 0.1779], ["H", "2i", 0.3651, 0.0365, 0.6906], ["H", "2i", 0.4428, 0.3107, 0.9911], ["H", "2i", 0.45, 0.4929, 0.8438], ["H", "2i", 0.4667, 0.0034, 0.1186], ["O", "2i", 0.0584, 0.0195, 0.6217], ["N", "2i", 0.0161, 0.3671, 0.383], ["S", "2i", 0.3708, 0.6314, 0.3565]], "relaxed_in": "r²SCAN+rVV10", "starting_structure": "a measured one from the Crystallography Open Database"}, "values": {"band_gap_eV": 4.0, "gap_type": "indirect", "valence_top_at": "zone-boundary point k = (0, 0.5, −0.5)", "conduction_bottom_at": "near k = (0.54, −0.39, 0.37)", "least_direct_gap_eV": 4.16, "least_direct_gap_at": "near k = (0.52, −0.39, 0.44)", "band_gap_with_spin_orbit_eV": 4.0}, "ground_state": {"method": "r²SCAN+rVV10", "program": "dft", "energy_above_hull_meV_per_atom": 155, "band_gap_eV": 3.09, "magnetic_order": "none"}, "notes_on_the_results": {"notes": ["Spin–orbit coupling doesn't change the gap in r²SCAN on this structure, and so is taken not to change HSE06's.", "The remaining notes are on the crystal's structure and ground state.", "Its volume ends 8% smaller than in the measured structure from which it began. The calculation leaves out thermal and zero-point expansion.", "The crystal's relaxation began in space group P1 with 66 atoms in the primitive cell, and ended within 0.03 Å of the higher symmetry of space group P-1."]}, "run_times": {"this_property": ["HSE06 single point with band energies (66 atoms, 12 k-points, bands at 8 k-points): 2.0 min on 16 vCPUs (Intel Xeon).", "r²SCAN single point, 2 runs (66 atoms): 13 s (18 k-points) and 34 s (72 k-points) on 16 vCPUs.", "r²SCAN single point with band energies, 3 runs (66 atoms, 18 k-points): from 17 s (bands at 15 k-points) to 2.1 min (bands at 111 k-points) on 16 vCPUs, summing to 2.8 min.", "r²SCAN+SOC single point with band energies (66 atoms, 18 k-points, with a search for the band edges over many further k-points): 37 s on 16 vCPUs (Intel Xeon).", "Together these used 99 vCPU-minutes.", "Of these, the runs added for a study of the band edges with spin–orbit coupling (methods run: r²SCAN, r²SCAN+SOC) used 67 vCPU-minutes.", "A calculation may also rest on runs that weren't added for it."]}}